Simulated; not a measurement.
{"formula": "AgCm2Cl8", "space_group": "C2/m", "property": "relaxed structure and formation energy", "method": {"name": "r²SCAN+rVV10", "program": "dft", "known_error": "On compounds of Pa to Cm in our tests, with or without rVV10, it missed over 50 measured formation enthalpies by 0.07 to 0.08 eV per atom and 147 volumes by 2.2% on average."}, "notes": ["DFT took every step of the relaxation. No distortion of lower symmetry was looked for, except any that an order of spins or orbitals brings, so the crystal may be unstable against one.", "The values with spin–orbit coupling rest on a further run, with no atom moved and the spins started along c. All the others leave it out. With Pa to Cm we haven't tested the coupling's effect on the formation energy against measurement, and it can differ much between functionals and between programs.", "The hull is built from a list of measured and predicted phases of these elements, in the same method. Most of those were relaxed by a learned potential and then loosely by DFT, which in a few left the potential's cell as it was.", "In our tests the cohesive energies of 22 transition metals missed by 0.4 eV per atom on average, and a compound carries its elements' errors in proportion.", "In our tests the cohesive energies of Th to Cm missed by up to 1 eV per atom.", "The density takes Cm's mass number as 247.", "A label such as Cl1 counts that element's sites, in the structure's order.", "The formation energy is relative to fcc Ag, antiferromagnetic distorted double hcp Cm and Cl₂ molecules.", "Our list of phases has no other structure of this formula, so none was compared.", "Nearly all the compounds of Cm from which the hull is built are copies of like elements' compounds, so a missing competing phase is likelier than usual.", "Curium has no stable isotope, so this crystal is radioactive.", "Without a U, the gap in r²SCAN+rVV10 of a compound with moments on an open d shell can be several times too narrow.", "r²SCAN+rVV10 can choose the wrong magnetic order, or give one to a crystal that really has none."], "caution": "Some of these results are doubtful; see the notes after them.", "structure": {"cell": {"a": 17.625, "b": 3.914, "c": 7.699, "beta": 80.58}, "sites": [["Ag", "2a", 0, 0, 0], ["Cm", "4i", 0.3138, 0, 0.7191], ["Cl", "4i", 0.097, 0, 0.4554], ["Cl", "4i", 0.1728, 0, 0.0199], ["Cl", "4i", 0.2937, 0, 0.3376], ["Cl", "4i", 0.4853, 0, 0.8028]], "relaxed_in": "r²SCAN+rVV10", "before_relaxation": {"source": "a guess, made by putting other elements into another crystal's structure, with its cell estimated from like compounds, by learned potentials and a fit to DFT's volumes", "space_group": "C2/m", "cell": {"a": 19.096, "b": 3.888, "c": 7.851, "beta": 90.95}, "sites": [["Ag", "2a", 0, 0, 0], ["Cm", "4i", 0.3377, 0, 0.6907], ["Cl", "4i", 0.1013, 0, 0.4941], ["Cl", "4i", 0.1538, 0, 0.0521], ["Cl", "4i", 0.271, 0, 0.3392], ["Cl", "4i", 0.4814, 0, 0.7922]]}}, "values": {"formation_energy_eV_per_atom": -2.041, "energy_above_hull_meV_per_atom": 29, "cohesive_energy_eV_per_atom": 4.04, "band_gap_eV": 0.35, "gap_is_direct": false, "least_direct_gap_eV": 0.87, "density_g_per_cm3": 5.61, "volume_Å3_per_atom": 23.81, "magnetic_order": "ferrimagnetic", "kind_of_order_is_decided_in_this_method": true, "net_moment_μB_per_formula_unit": 13.0, "formation_energy_with_spin_orbit_eV_per_atom": -2.024, "band_gap_with_spin_orbit_eV": 0.35, "dimensions_of_bonding": 3, "is_polar": false, "nearest_neighbours_Å": {"Ag–Cl": 2.52, "Cm–Cl": 2.72}, "neighbours": {"Ag": "6 Cl (4 at 2.52 and 2 at 3.07 Å)", "Cm": "9 Cl at 2.72 to 3.19 Å", "Cl1": "2 Cm at 2.72 Å (92° apart)", "Cl2": "3 Cm (2 at 2.84 and 1 at 3.11 Å) and 1 Ag at 3.07 Å", "Cl3": "3 Cm (2 at 2.81 and 1 at 3.02 Å)", "Cl4": "2 Ag at 2.52 Å (102° apart) and 1 Cm at 3.19 Å"}, "shortest_distances_of_other_pairs_Å": {"Ag–Ag": 3.91, "Cm–Cm": 3.91}, "lowest_mixture_of_other_formulas": [{"formula": "CmCl3", "space_group": "P6_3/m", "share_of_atoms": 0.727, "formation_energy_eV_per_atom": -2.631}, {"formula": "Ag3Cl5", "space_group": "C2/m", "share_of_atoms": 0.242, "formation_energy_eV_per_atom": -0.621, "structure_is_by_analogy": true}, {"formula": "Cl2", "space_group": "Cmce", "share_of_atoms": 0.03, "formation_energy_eV_per_atom": -0.207, "structure_is_from": "the Materials Project"}], "energy_above_that_mixture_meV_per_atom": 29}, "notes_on_the_results": {"notes": ["The crystal's relaxation moved far from the starting structure.", "Through its 6 Cl, Ag shares edges with 2 Ag and 4 Cm, and corners with 2 Cm. Through its 9 Cl, Cm shares faces with 2 Cm, edges with 2 Ag and 4 Cm, and a corner with 1 Ag.", "The crystal's strongest bonds, judged by their lengths, formed layers before its relaxation, and now form a three-dimensional network. A bond that joins them, Cm–Cl, has shortened from 4.55 to 3.11 Å.", "The band gap runs from the top of the valence bands at the zone-boundary point k = (1, 0, 0.5) in the minority spin to the bottom of the conduction bands at the zone-boundary point k = (0.5, 0.5, 0) in the other. The least direct gap within one spin lies at a point near k = (0.02, 0.39, −0.47). Here k is in the reciprocal axes of the conventional cell."]}, "run_times": {"relaxation_and_ground_state": ["r²SCAN+rVV10 single point, 4 runs (11 atoms, spin-polarised): from 48 s to 1.7 min (both of those: 60 k-points, light settings) on 4 vCPUs (Intel Xeon), summing to 4.7 min.", "r²SCAN+rVV10 single point, 20 runs (spin-polarised): from 20 s (11 atoms, 80 k-points, light settings) to 3.3 min (44 atoms, 48 k-points, light settings) on 16 vCPUs (Intel Xeon), summing to 15 min.", "r²SCAN+rVV10 relaxation, 5 runs (11 atoms, spin-polarised): from 54 s (80 k-points, 2 steps) to 4.9 min (80 k-points, 17 steps) on 16 vCPUs (Intel Xeon), summing to 11 min.", "r²SCAN+rVV10 single point with band energies, 4 runs (11 atoms, spin-polarised): from 31 s (150 k-points, bands at 15 k-points) to 91 s (150 k-points, bands at 158 k-points) on 16 vCPUs (Intel Xeon), summing to 3.6 min.", "r²SCAN+rVV10+SOC single point with band energies (11 atoms, 60 k-points, bands at 17 k-points): 1.9 min on 16 vCPUs (Intel Xeon).", "Together these used 8.6 vCPU-hours."]}}